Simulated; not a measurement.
{"formula": "PtSi", "space_group": "Pnma", "property": "Bader charges", "method": {"name": "r²SCAN, with Bader's analysis of the density", "program": "our DFT code", "known_error": "In our tests on over 100 crystals, our DFT code's and VASP's mean charges of an element differed by 0.01 e in the median, and by about 0.3 e at most, in perchlorates, where our DFT code's match a calculation with all the electrons."}, "notes": ["A Bader charge is not an oxidation state: in a salt it's usually smaller, and in an alloy it also counts how the atoms share the space.", "Our own script averages the atoms' charges, and gives any maximum of the density on a bond between two like atoms of a non-metal or metalloid to those atoms.", "Electrons between the atoms, as in an electride, count as an atom's unless the density has a maximum there.", "The values leave out spin–orbit coupling."], "values": {"mean_charges_e": {"Pt": -1.15, "Si": 1.15}, "mean_basin_volumes_Å3": {"Pt": 19.7, "Si": 10.5}}, "structure": {"cell": {"a": 5.614, "b": 3.609, "c": 5.955}, "sites": [["Pt", "4c", 0.0065, 0.25, 0.194], ["Si", "4c", 0.3219, 0.25, 0.9176]], "relaxed_in": "r²SCAN", "starting_structure": "a measured one from the Crystallography Open Database"}, "ground_state": {"method": "r²SCAN", "program": "our DFT code", "energy_above_hull_meV_per_atom": 0, "magnetic_order": "none"}, "run_times": {"this_property": ["Our DFT code, r²SCAN single point with Bader charges (8 atoms, 756 k-points): 16 s on 4 vCPUs (AMD EPYC)."]}}